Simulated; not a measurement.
{"formula": "Sc2Ti4O9", "space_group": "Cc", "property": "electronic permittivity and Born charges", "method": {"name": "HSE06 perturbation theory, with the ions held, on the structure from r²SCAN+U (U = 1.4 eV on Ti), in its magnetic order", "program": "dft", "known_error": "In our tests of HSE06 on 15 magnetic insulators, beside four in which it gave no value or didn't finish, the electronic permittivity was typically 6% from the measured one, and no crystal's mean error was much over 10%, except in two compounds of Eu, whose values were 20 and 51% too high."}, "notes": ["The indices and the reflectance, at normal incidence, hold well below the gap and above the vibrations, and the polarisability is by Clausius and Mossotti's relation. A single permittivity is a mean over directions, and the single index and the reflectance follow from the mean electronic permittivity. The principal indices are listed lowest first, and the birefringence is their spread.", "Tensors have x along a and y in the plane of a and b, and a Born tensor is that of the atom at its site's listed position, with a row for each direction of the field. An element's sites are numbered in the structure's order.", "The structure's stability wasn't tested in HSE06.", "The remaining notes are on the crystal's structure and ground state.", "r²SCAN+U can choose the wrong magnetic order, or give one to a crystal that really has none.", "A U can give moments to a compound with one d electron that really has none, as it does the metal SrVO₃, and VO₂, whose ions really pair.", "With a U, an order of the d orbitals can distort a crystal far more than it really does."], "caution": "Some of these results are doubtful; see the notes after them.", "values": {"electronic_permittivity": 4.99, "refractive_index": 2.23, "principal_refractive_indices": [2.211, 2.231, 2.261], "birefringence": 0.05, "reflectance_below_the_gap": 0.146, "electronic_polarisability_Å3_per_formula_unit": 22.8, "electronic_permittivity_tensor": [[4.97, 0, -0.02], [0, 5.11, 0], [-0.02, 0, 4.89]], "born_charges_e": [{"site": "Sc1", "mean": 4.03, "tensor": [[4.33, -0.01, 0.13], [0.08, 4.04, 0.11], [0.02, -0.1, 3.71]]}, {"site": "Sc2", "mean": 4.02, "tensor": [[4.13, -0.14, -0.17], [0.04, 4.22, 0.01], [0.03, 0.12, 3.7]]}, {"site": "Ti1", "mean": 3.71, "tensor": [[3.16, 0.33, -0.07], [0.19, 4.16, 0.47], [-0.02, 0.4, 3.8]]}, {"site": "Ti2", "mean": 3.63, "tensor": [[4.08, 0.41, 0.38], [0.67, 3.46, 0.21], [0.24, 0.16, 3.37]]}, {"site": "Ti3", "mean": 3.61, "tensor": [[3.86, 0.59, -0.35], [0.45, 3.61, -0.23], [-0.26, -0.23, 3.36]]}, {"site": "Ti4", "mean": 3.68, "tensor": [[3.69, 0.49, 0.41], [0.47, 3.53, 0.26], [0.43, 0.17, 3.8]]}, {"site": "O1", "mean": -2.67, "tensor": [[-2.54, 0.24, -0.89], [0.33, -2.92, 0.27], [-1.08, 0.33, -2.56]]}, {"site": "O2", "mean": -2.62, "tensor": [[-3.03, -0.04, 0.3], [-0.13, -2.45, -0.7], [0.53, -0.69, -2.36]]}, {"site": "O3", "mean": -2.7, "tensor": [[-2.67, -0.39, 0.26], [-0.24, -2.86, -0.87], [0.3, -1.03, -2.57]]}, {"site": "O4", "mean": -2.49, "tensor": [[-2.32, -0.21, -0.71], [-0.08, -2.75, 0.38], [-0.8, 0.24, -2.39]]}, {"site": "O5", "mean": -2.52, "tensor": [[-2.71, 0.12, 0.12], [0.14, -2.41, 0.62], [0.21, 0.59, -2.42]]}, {"site": "O6", "mean": -2.35, "tensor": [[-2.38, 0.05, 0.33], [0.15, -2.3, 0.41], [0.45, 0.75, -2.36]]}, {"site": "O7", "mean": -2.47, "tensor": [[-2.42, 0.06, -0.68], [0.05, -2.72, -0.1], [-0.96, 0.14, -2.28]]}, {"site": "O8", "mean": -2.51, "tensor": [[-2.49, 0.1, 0.58], [0.1, -2.45, -0.87], [0.5, -0.79, -2.6]]}, {"site": "O9", "mean": -2.35, "tensor": [[-2.69, 0.05, 0.37], [-0.13, -2.16, -0.58], [0.4, -0.84, -2.21]]}]}, "structure": {"cell": {"a": 9.053, "b": 5.235, "c": 14.09, "beta": 90.23}, "sites": [["Sc", "4a", 0, 0.0077, 0], ["Sc", "4a", 0.004, 0.0194, 0.2896], ["Ti", "4a", 0.174, 0.4944, 0.4586], ["Ti", "4a", 0.1755, 0.4867, 0.6618], ["Ti", "4a", 0.3366, 0.0157, 0.1276], ["Ti", "4a", 0.3434, 0.0079, 0.3306], ["O", "4a", 0.0013, 0.304, 0.8917], ["O", "4a", 0.0155, 0.3446, 0.5668], ["O", "4a", 0.1548, 0.1617, 0.3977], ["O", "4a", 0.1707, 0.2142, 0.0583], ["O", "4a", 0.1935, 0.1302, 0.7285], ["O", "4a", 0.3191, 0.3338, 0.5618], ["O", "4a", 0.3305, 0.3233, 0.2274], ["O", "4a", 0.3513, 0.342, 0.8951], ["O", "4a", 0.49, 0.1353, 0.7264]], "relaxed_in": "r²SCAN+U (U = 1.4 eV on Ti)", "starting_structure": "a calculated one from the Alexandria database"}, "ground_state": {"method": "r²SCAN+U", "program": "dft", "energy_above_hull_meV_per_atom": 24, "magnetic_order": "antiferromagnetic"}, "notes_on_the_results": {"notes": ["Where the gap without exact exchange is narrow or closed, as it is here, HSE06's electronic permittivity can be far off.", "The remaining notes are on the crystal's structure and ground state.", "The crystal's relaxation began in space group P-3c1 with 30 atoms in the primitive cell, and didn't keep that symmetry."]}, "run_times": {"this_property": ["HSE06 single point (60 atoms, 12 k-points, spin-polarised): 58 min on 16 vCPUs (Intel Xeon).", "HSE06 DFPT permittivity and Born charges with their ground state (60 atoms, 12 k-points, further k-points of its own for the field's response, spin-polarised): 28 min on 32 vCPUs (AMD EPYC).", "Together these used 30 vCPU-hours."]}}